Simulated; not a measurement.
{"formula": "VPt", "space_group": "P4/mmm", "property": "altermagnetism and spin splitting", "method": {"name": "r²SCAN", "program": "dft", "known_error": "Its classing of a given order agreed with a second analysis for all 137 antiferromagnets in our tests, so it is as sure as the calculated order and structure."}, "notes": ["In the calculated order, spins are opposed in all of the V–V pairs at 2.71 Å and in none at 3.83 Å. The real crystal's pattern can be another.", "The values leave out spin–orbit coupling.", "The remaining notes are on the crystal's structure and ground state.", "A real form can lie above another if it is made at high pressure or temperature. DFT can also misrank two forms, as r²SCAN puts rutile above anatase, and hcp Co above bcc.", "r²SCAN can give a metal moments that are too large, or that the real one lacks, and can choose the wrong order."], "caution": "The crystal's structure or ground state is in some doubt; see the notes after the results.", "values": {"is_altermagnet": false, "largest_spin_moment_within_a_sphere_μB": 1.1}, "structure": {"cell": {"a": 2.706, "c": 3.878}, "sites": [["V", "1a", 0, 0, 0], ["Pt", "1d", 0.5, 0.5, 0.5]], "relaxed_in": "r²SCAN", "starting_structure": "a measured one from the Crystallography Open Database"}, "ground_state": {"method": "r²SCAN", "program": "dft", "energy_above_hull_meV_per_atom": 41, "magnetic_order": "antiferromagnetic"}, "notes_on_the_results": {"notes": ["It isn't an altermagnet, since a translation takes one spin's atoms to the other's, which makes the two spins' bands the same at every k-point. None of the orders that were searched is one.", "The remaining notes are on the crystal's structure and ground state.", "The crystal lies 41 meV per atom above another structure of this formula, one from the Materials Project in space group Pmma."]}}